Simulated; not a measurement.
{"formula": "Ba3Zn4In2", "space_group": "C2/m", "property": "Bader charges", "method": {"name": "r²SCAN, with Bader's analysis of the density", "program": "our DFT code", "known_error": "In our tests on over 100 crystals, our DFT code's and VASP's mean charges of an element differed by 0.01 e in the median, and by about 0.3 e at most, in perchlorates, where our DFT code's match a calculation with all the electrons."}, "notes": ["Sites are numbered by element in the order of the structure's list, and are given only where an element's atoms differ by 0.05 e or more.", "A Bader charge is not an oxidation state: in a salt it's usually smaller, and in an alloy it also counts how the atoms share the space.", "Our own script averages the atoms' charges, and gives any maximum of the density on a bond between two like atoms of a non-metal or metalloid to those atoms.", "Electrons between the atoms, as in an electride, count as an atom's unless the density has a maximum there."], "structure": {"cell": {"a": 12.729, "b": 4.769, "c": 9.447, "beta": 110.75}, "sites": [["Ba", "2a", 0, 0, 0], ["Ba", "4i", 0.3782, 0, 0.3157], ["Zn", "4i", 0.1178, 0, 0.4225], ["Zn", "4i", 0.2681, 0, 0.9418], ["In", "4i", 0.3316, 0, 0.6827]], "relaxed_in": "r²SCAN", "starting_structure": "a calculated one from the Alexandria database"}, "values": {"mean_charges_e": {"Ba": 1.18, "Zn": -0.58, "In": -0.61}, "charges_of_unlike_sites_e": {"Ba1": 1.24, "Ba2": 1.15}, "mean_basin_volumes_Å3": {"Ba": 30.2, "Zn": 27.8, "In": 33.3}}, "ground_state": {"method": "r²SCAN", "program": "our DFT code", "energy_above_hull_meV_per_atom": 72, "magnetic_order": "none"}, "run_times": {"this_property": ["Our DFT code, r²SCAN single point with Bader charges (9 atoms, 392 k-points): 18 s on 16 vCPUs (AMD EPYC)."]}}